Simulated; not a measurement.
{"subject": "A step of wet etching: the Si–N bond of SiF₂–NH in the ring SiF₂NH(SiH₂NH), attacked in water by HF₂⁻, with 3 further water molecules", "context": "The cluster is a free molecule that stands for one site of silicon nitride, with no lattice to hold it. The etchant is met in buffered and dilute HF. Clusters and etchants are crossed systematically, so this needn't be a workable etch, and one step's rate isn't a film's etch rate.", "cluster_smiles": "F[Si:1]1(F)N[SiH2][NH:2]1", "etchant_smiles": "[F-:3].F", "numbered_atoms": "1 is the centre, 2 leaves it, and 3 or an atom like it attacks. Protons on N, O, S and halogens are free to move, so the names are of the starting forms.", "total_charge": -1, "method": {"search": "A learned potential (OrbMol-v2), with a correction for the solvent that we fitted to DFT, searched at random for the complexes, intermediates and saddles, with protons passing directly or by way of the other molecules. It kept only paths on which the named etchant breaks the named bond, though a water may bind the centre too, and which leave the cluster's other bonds whole. So an attack by another of the molecules, on another bond or on a capping group may be faster. Most of that search ran on a quicker network that we taught to copy the potential, which then refined the lowest. All structures are closed shells, so no path by way of radicals, or of the solid's own electrons and holes, was searched.", "structures_and_vibrations": "B3LYP-D4 in PySCF, in a C-PCM continuum of water with SMD's radii (but at least 2 Å for metals), then converged the lowest candidates, followed each saddle downhill to both its ends by relaxations in short steps, and gave the vibrations, by differences of its forces. Its basis is def2-SVP on H to F, and def2-TZVP on heavier atoms without the main groups' f functions, with diffuse functions on N, chalcogens and halogens. Every structure, vibration and energy here is from DFT or beyond. ", "energies": "Final energies are single points by PySCF, in the def2-TZVPD basis with density fitting, in SMD's continuum of water at 25 °C, with SMD18's radii for Br and I and at least 2 Å for each metal. Elements past Kr have def2's scalar-relativistic core potentials, and there is no other relativity, no spin–orbit coupling and no counterpoise correction. The second continuum is C-PCM, with 1.2 times the van der Waals radii (1.32 Å for H, and at least 2.4 Å for metals) and no surface tensions. The values in a vacuum are on the same structures. There most ions with two or more negative charges don't bind their last electrons, which only the basis holds in. CCSD(T) is a composite estimate of its basis limit in a vacuum, with ωB97M-V's solvation energy added: Hartree–Fock in quadruple zeta, MP2's correlation extrapolated from triple and quadruple zeta (both by PySCF), and Psi4's DLPNO-CCSD(T) less its local MP2 in triple zeta, with its normal cut-offs, but for a tight one on pairs and looser ones on triples. The bases are jun-cc-pV(n+d)Z for H, B to F and Al to Cl, cc-pwCVnZ for the d block, and aug-cc-pwCVnZ less its highest diffuse shell for the heavier p block, with core potentials from Cu on. The d block's outer cores and the heavier p block's d shells are correlated, and other cores are frozen. On 14 small reactions of ours, the local approximation was 0.014 eV (0.6% of their mean size) from canonical CCSD(T) on average, and at most 0.04 eV (3%), and bound every complex a little too weakly.", "charges_and_bond_orders": "Charges, Wiberg's bond orders (both in intrinsic atomic orbitals) and frontier levels are ωB97M-V's in SMD. Atoms are numbered by their lines in that point's own structure, and angles are in degrees.", "free_energies": "A free energy adds to each method's energy the zero-point and thermal terms of a rigid rotor and harmonic oscillator, with Grimme's free-rotor entropy for soft modes, at 1 mol/L. Each state is the lowest arrangement that was found for it, with no symmetry number or entropy of conformers, so values are for one bond. Changes of conformer and of hydrogen bonds, the moves of protons away from an intermediate's centre or within the reactants' and products' complexes, and a metal's uptake of water are all taken to be fast.", "barriers_and_rates": "The barrier is the largest rise in free energy along the path, from the separate reactants, their complex, or any intermediate that is reached before that rise's top. B3LYP-D4, with estimated thermal terms, judges which minima off the path are so reached. But where such a minimum seemed deep enough to raise the barrier, and its way in lay within about 30 kJ/mol of that top, ωB97M-V at 25 °C settles it for all methods. Every method's barrier is along the path that is lowest by ωB97M-V, which needn't be its own lowest. Rates are Eyring's, with no tunnelling or recrossing. The continuum is that of pure water at 25 °C at every temperature, which is a rough stand-in for a hot or concentrated bath, and its own entropy is counted in the energy. Bringing molecules together costs a gas's entropy here, so a barrier from the separate reactants probably grows too fast with temperature, by roughly 15 kJ/mol in 100 K, and these rates give no reliable activation energy."}, "known_errors": "These calculations missed their check against measurements, in every method. On 31 measured rates of molecules in water, ωB97M-V's barriers are 13 kJ/mol (17%) off on average, which is over a hundredfold in rate. It orders 49 of 53 clearly different pairs of molecules' rates rightly, but its differences are about as far off as the measured ones are large. Against 19 etch rates of Si, Ge and their compounds, each taken as one site's barrier, it's 27 kJ/mol (30%) off, and orders only 16 of 21 clear pairs rightly, so it doesn't predict selectivities. Its 22 activation energies are 30 kJ/mol (51%) too low on average. No molecule tested an oxidation, fluoride's attack on Si, or any bond of Si or Ge but Si–O, and nothing tested HfO₂, ZrO₂, a low-k film or any III–V compound but AlN. For Si–N bonds, ωB97M-V's barriers are 38 kJ/mol (40%) too low on average against six etch rates of silicon nitride, and they wrongly make it faster than silica in dilute HF. In our own tests, three new searches in place of the one, with an earlier and less thorough way of following them up, moved 102 barriers by 4 kJ/mol (6%) on average, 13 of them by over 10, and by at most 26. Converging and vibrating the structures again in a triple-zeta basis on every atom moved 21 smaller cases' barriers by 1.2 kJ/mol (1.4%) on average, and by at most 4. The forces leave out the grid's response. Adding it, on a finer grid, moved 34 structures' free energies by 0.3 kJ/mol on average (0.4% of a typical barrier), and by at most 3.", "separate_reactants": {"about": "The zero of every level is the cluster alone at 1 mol/L, and the etchant together with its waters at 1 mol/L, each in the continuum. The etchant's waters are arranged as in a further search, for forms with fewer hydrogen bonds, whose softer vibrations lower the free energy. ", "cluster": {"centre": "Si2", "centre's_charge": 1.96, "centre's_neighbours": [{"atoms": "Si2–N6", "group": "NH(Si), which leaves", "length_ang": 1.693, "bond_order": 0.81, "charge": -1.22, "hydrogen_bonds_accepted": 0}, {"atoms": "Si2–F1", "group": "F", "length_ang": 1.607, "bond_order": 0.64, "charge": -0.57, "hydrogen_bonds_accepted": 0, "angle_from_the_leaving_atom": 117}, {"atoms": "Si2–F3", "group": "F", "length_ang": 1.607, "bond_order": 0.64, "charge": -0.57, "hydrogen_bonds_accepted": 0, "angle_from_the_leaving_atom": 117}, {"atoms": "Si2–N4", "group": "NH(Si)", "length_ang": 1.693, "bond_order": 0.81, "charge": -1.22, "hydrogen_bonds_accepted": 0, "angle_from_the_leaving_atom": 89}], "highest_filled_eV": -9.941, "lowest_empty_eV": 0.866}, "etchant_with_its_waters": {"molecules": "HF₂⁻ + 3 H₂O", "highest_filled_eV": -11.33, "imaginary_modes_counted_as_real_per_cm": ["52i"]}}, "mechanism": "associative: the centre takes a new group, and the bond breaks afterwards", "lowest_path_found": [{"point": "the reactants' complex", "molecules": "Si₂H₄N₂F₂ + HF₂⁻ + 3 H₂O", "free_energy_at_25_C_kJ_per_mol": {"ωB97M-V": 36.2, "PBE0-D3(BJ)": 32.5, "r²SCAN-D4": 29.3, "LC-ωPBE-D3(BJ)": 39.6, "CCSD(T)": 40.5, "ωB97M-V in C-PCM": 35.9}, "energy_without_thermal_terms_by_ωB97M-V_kJ_per_mol": -28.4, "centre": "Si2", "centre's_charge": 1.94, "centre's_neighbours": [{"atoms": "Si2–N6", "group": "NH(Si), which leaves", "length_ang": 1.689, "bond_order": 0.82, "charge": -1.23, "hydrogen_bonds_accepted": 0}, {"atoms": "Si2–F1", "group": "F", "length_ang": 1.606, "bond_order": 0.64, "charge": -0.57, "hydrogen_bonds_accepted": 0, "angle_from_the_leaving_atom": 118}, {"atoms": "Si2–F3", "group": "F", "length_ang": 1.614, "bond_order": 0.62, "charge": -0.56, "hydrogen_bonds_accepted": 1, "angle_from_the_leaving_atom": 117}, {"atoms": "Si2–N4", "group": "NH(Si)", "length_ang": 1.694, "bond_order": 0.82, "charge": -1.22, "hydrogen_bonds_accepted": 0, "angle_from_the_leaving_atom": 90}]}, {"point": "saddle 1", "what": "Between the two ends of its descents, Si2–F7 forms.", "unstable_mode_per_cm": "47i", "that_mode_mostly_changes": ["Si2–F7"], "free_energy_at_25_C_kJ_per_mol": {"ωB97M-V": 35.5, "PBE0-D3(BJ)": 38.1, "r²SCAN-D4": 29.0, "LC-ωPBE-D3(BJ)": 42.3, "CCSD(T)": 42.1, "ωB97M-V in C-PCM": 35.9}, "energy_without_thermal_terms_by_ωB97M-V_kJ_per_mol": -31.1, "note": "By ωB97M-V, with the thermal terms, it lies under a neighbouring minimum, and so is no barrier from that side.", "centre": "Si2", "centre's_charge": 1.92, "centre's_neighbours": [{"atoms": "Si2–N6", "group": "NH(Si), which leaves", "length_ang": 1.719, "bond_order": 0.76, "charge": -1.22, "hydrogen_bonds_accepted": 0}, {"atoms": "Si2–F1", "group": "F", "length_ang": 1.61, "bond_order": 0.63, "charge": -0.58, "hydrogen_bonds_accepted": 0, "angle_from_the_leaving_atom": 111}, {"atoms": "Si2–F3", "group": "F", "length_ang": 1.61, "bond_order": 0.63, "charge": -0.58, "hydrogen_bonds_accepted": 0, "angle_from_the_leaving_atom": 111}, {"atoms": "Si2–N4", "group": "NH(Si)", "length_ang": 1.698, "bond_order": 0.81, "charge": -1.2, "hydrogen_bonds_accepted": 0, "angle_from_the_leaving_atom": 88}, {"atoms": "Si2–F7", "group": "F", "length_ang": 2.558, "bond_order": 0.11, "charge": -0.61, "hydrogen_bonds_accepted": 2, "angle_from_the_leaving_atom": 167}]}, {"point": "intermediate 1", "what": "an adduct", "molecules": "Si₂H₄N₂F₃⁻ + HF + 3 H₂O", "free_energy_at_25_C_kJ_per_mol": {"ωB97M-V": -0.8, "PBE0-D3(BJ)": -4.9, "r²SCAN-D4": -15.2, "LC-ωPBE-D3(BJ)": 3.0, "CCSD(T)": 3.1, "ωB97M-V in C-PCM": -1.7}, "energy_without_thermal_terms_by_ωB97M-V_kJ_per_mol": -80.1, "centre": "Si2", "centre's_charge": 1.92, "centre's_neighbours": [{"atoms": "Si2–N6", "group": "NH(Si), which leaves", "length_ang": 1.864, "bond_order": 0.57, "charge": -1.17, "hydrogen_bonds_accepted": 1}, {"atoms": "Si2–F1", "group": "F", "length_ang": 1.648, "bond_order": 0.58, "charge": -0.61, "hydrogen_bonds_accepted": 0, "angle_from_the_leaving_atom": 94}, {"atoms": "Si2–F3", "group": "F", "length_ang": 1.646, "bond_order": 0.58, "charge": -0.61, "hydrogen_bonds_accepted": 0, "angle_from_the_leaving_atom": 94}, {"atoms": "Si2–N4", "group": "NH(Si)", "length_ang": 1.753, "bond_order": 0.73, "charge": -1.19, "hydrogen_bonds_accepted": 1, "angle_from_the_leaving_atom": 82}, {"atoms": "Si2–F8", "group": "F", "length_ang": 1.719, "bond_order": 0.5, "charge": -0.62, "hydrogen_bonds_accepted": 1, "angle_from_the_leaving_atom": 174}]}, {"point": "saddle 2", "what": "Between the two ends of its descents, H19 moves from O10 to N4 and H21 moves from F7 to O10.", "unstable_mode_per_cm": "970i", "that_mode_mostly_changes": ["N4–H19", "O10–H19"], "free_energy_at_25_C_kJ_per_mol": {"ωB97M-V": -0.2, "PBE0-D3(BJ)": -7.6, "r²SCAN-D4": -17.6, "LC-ωPBE-D3(BJ)": -1.4, "CCSD(T)": 5.1, "ωB97M-V in C-PCM": -4.6}, "energy_without_thermal_terms_by_ωB97M-V_kJ_per_mol": -54.5, "centre": "Si2", "centre's_charge": 1.93, "centre's_neighbours": [{"atoms": "Si2–N6", "group": "NH(Si), which leaves", "length_ang": 1.735, "bond_order": 0.77, "charge": -1.2, "hydrogen_bonds_accepted": 0}, {"atoms": "Si2–F1", "group": "F", "length_ang": 1.647, "bond_order": 0.58, "charge": -0.61, "hydrogen_bonds_accepted": 0, "angle_from_the_leaving_atom": 126}, {"atoms": "Si2–F3", "group": "F", "length_ang": 1.648, "bond_order": 0.57, "charge": -0.6, "hydrogen_bonds_accepted": 0, "angle_from_the_leaving_atom": 124}, {"atoms": "Si2–N4", "group": "NH(Si)", "length_ang": 1.915, "bond_order": 0.51, "charge": -1.11, "hydrogen_bonds_accepted": 1, "angle_from_the_leaving_atom": 82}, {"atoms": "Si2–F8", "group": "F", "length_ang": 1.694, "bond_order": 0.53, "charge": -0.64, "hydrogen_bonds_accepted": 0, "angle_from_the_leaving_atom": 94}], "other_changing_bonds": [{"atoms": "N4–H19", "length_ang": 1.349, "bond_order": 0.38}, {"atoms": "F7–H21", "length_ang": 1.092, "bond_order": 0.45}, {"atoms": "O10–H19", "length_ang": 1.171, "bond_order": 0.47}, {"atoms": "O10–H21", "length_ang": 1.267, "bond_order": 0.38}]}, {"point": "intermediate 2", "what": "an adduct", "molecules": "Si₂H₅N₂F₃ + F⁻ + 3 H₂O", "free_energy_at_25_C_kJ_per_mol": {"ωB97M-V": -60.1, "PBE0-D3(BJ)": -56.3, "r²SCAN-D4": -67.0, "LC-ωPBE-D3(BJ)": -56.6, "CCSD(T)": -58.2, "ωB97M-V in C-PCM": -51.0}, "energy_without_thermal_terms_by_ωB97M-V_kJ_per_mol": -136.8, "note": "It's the same molecule as intermediate 3, but for its conformer and any protons away from the centre, with a like group named as the one that leaves. So no saddle need be crossed between them.", "centre": "Si2", "centre's_charge": 1.96, "centre's_neighbours": [{"atoms": "Si2–N6", "group": "NH(Si), which leaves", "length_ang": 1.72, "bond_order": 0.79, "charge": -1.19, "hydrogen_bonds_accepted": 0}, {"atoms": "Si2–F1", "group": "F", "length_ang": 1.63, "bond_order": 0.59, "charge": -0.6, "hydrogen_bonds_accepted": 0, "angle_from_the_leaving_atom": 124}, {"atoms": "Si2–F3", "group": "F", "length_ang": 1.632, "bond_order": 0.59, "charge": -0.59, "hydrogen_bonds_accepted": 0, "angle_from_the_leaving_atom": 124}, {"atoms": "Si2–N4", "group": "NH₂(Si)", "length_ang": 2.025, "bond_order": 0.4, "charge": -0.98, "hydrogen_bonds_accepted": 0, "angle_from_the_leaving_atom": 80}, {"atoms": "Si2–F8", "group": "F", "length_ang": 1.664, "bond_order": 0.55, "charge": -0.63, "hydrogen_bonds_accepted": 0, "angle_from_the_leaving_atom": 96}]}, {"point": "intermediate 3", "what": "an adduct", "molecules": "Si₂H₅N₂F₃ + F⁻ + 3 H₂O", "free_energy_at_25_C_kJ_per_mol": {"ωB97M-V": -61.5, "PBE0-D3(BJ)": -57.7, "r²SCAN-D4": -68.5, "LC-ωPBE-D3(BJ)": -58.0, "CCSD(T)": -59.5, "ωB97M-V in C-PCM": -52.3}, "energy_without_thermal_terms_by_ωB97M-V_kJ_per_mol": -136.7, "note": "It's the same molecule as intermediate 2, but for its conformer and any protons away from the centre, with a like group named as the one that leaves. So no saddle need be crossed between them.", "centre": "Si2", "centre's_charge": 1.96, "centre's_neighbours": [{"atoms": "Si2–N6", "group": "NH₂(Si), which leaves", "length_ang": 2.026, "bond_order": 0.4, "charge": -0.98, "hydrogen_bonds_accepted": 0}, {"atoms": "Si2–F1", "group": "F", "length_ang": 1.63, "bond_order": 0.59, "charge": -0.6, "hydrogen_bonds_accepted": 0, "angle_from_the_leaving_atom": 89}, {"atoms": "Si2–F3", "group": "F", "length_ang": 1.665, "bond_order": 0.55, "charge": -0.63, "hydrogen_bonds_accepted": 0, "angle_from_the_leaving_atom": 176}, {"atoms": "Si2–N4", "group": "NH(Si)", "length_ang": 1.72, "bond_order": 0.79, "charge": -1.19, "hydrogen_bonds_accepted": 0, "angle_from_the_leaving_atom": 80}, {"atoms": "Si2–F7", "group": "F", "length_ang": 1.632, "bond_order": 0.59, "charge": -0.59, "hydrogen_bonds_accepted": 0, "angle_from_the_leaving_atom": 89}]}, {"point": "saddle 3", "what": "Between the two ends of its descents, Si2–N6 breaks.", "unstable_mode_per_cm": "165i", "that_mode_mostly_changes": ["Si2–N6"], "free_energy_at_25_C_kJ_per_mol": {"ωB97M-V": -59.4, "PBE0-D3(BJ)": -51.9, "r²SCAN-D4": -65.7, "LC-ωPBE-D3(BJ)": -50.1, "CCSD(T)": -57.2, "ωB97M-V in C-PCM": -52.0}, "energy_without_thermal_terms_by_ωB97M-V_kJ_per_mol": -127.1, "centre": "Si2", "centre's_charge": 2.01, "centre's_neighbours": [{"atoms": "Si2–N6", "group": "NH₂(Si), which leaves", "length_ang": 2.53, "bond_order": 0.17, "charge": -1.02, "hydrogen_bonds_accepted": 0}, {"atoms": "Si2–F1", "group": "F", "length_ang": 1.62, "bond_order": 0.61, "charge": -0.59, "hydrogen_bonds_accepted": 0, "angle_from_the_leaving_atom": 176}, {"atoms": "Si2–F3", "group": "F", "length_ang": 1.603, "bond_order": 0.63, "charge": -0.58, "hydrogen_bonds_accepted": 0, "angle_from_the_leaving_atom": 82}, {"atoms": "Si2–N4", "group": "NH(Si)", "length_ang": 1.684, "bond_order": 0.85, "charge": -1.21, "hydrogen_bonds_accepted": 0, "angle_from_the_leaving_atom": 72}, {"atoms": "Si2–F8", "group": "F", "length_ang": 1.61, "bond_order": 0.62, "charge": -0.57, "hydrogen_bonds_accepted": 0, "angle_from_the_leaving_atom": 83}], "other_imaginary_modes_counted_as_real_per_cm": ["32i"]}, {"point": "the products' complex", "molecules": "Si₂H₇N₂OF₄⁻ + 2 H₂O", "free_energy_at_25_C_kJ_per_mol": {"ωB97M-V": -148.5, "PBE0-D3(BJ)": -129.5, "r²SCAN-D4": -153.0, "LC-ωPBE-D3(BJ)": -138.1, "CCSD(T)": -142.2, "ωB97M-V in C-PCM": -149.3}, "energy_without_thermal_terms_by_ωB97M-V_kJ_per_mol": -239.9, "centre": "Si2", "centre's_charge": 1.96, "centre's_neighbours": [{"atoms": "Si2–N6", "group": "NH₂(Si), which leaves", "length_ang": 3.812, "bond_order": 0, "charge": -1.03, "hydrogen_bonds_accepted": 0}, {"atoms": "Si2–F1", "group": "F", "length_ang": 1.707, "bond_order": 0.5, "charge": -0.66, "hydrogen_bonds_accepted": 0}, {"atoms": "Si2–F3", "group": "F", "length_ang": 1.692, "bond_order": 0.53, "charge": -0.64, "hydrogen_bonds_accepted": 0}, {"atoms": "Si2–N4", "group": "NH₂(Si)", "length_ang": 1.979, "bond_order": 0.41, "charge": -0.95, "hydrogen_bonds_accepted": 0}, {"atoms": "Si2–F7", "group": "F", "length_ang": 1.704, "bond_order": 0.51, "charge": -0.65, "hydrogen_bonds_accepted": 0}, {"atoms": "Si2–F8", "group": "F", "length_ang": 1.711, "bond_order": 0.48, "charge": -0.62, "hydrogen_bonds_accepted": 1}, {"atoms": "Si2–O11", "group": "OH", "length_ang": 1.755, "bond_order": 0.55, "charge": -0.88, "hydrogen_bonds_accepted": 1}]}], "barrier": {"at_25_C_kJ_per_mol": {"ωB97M-V": 36.2, "PBE0-D3(BJ)": 38.1, "r²SCAN-D4": 29.3, "LC-ωPBE-D3(BJ)": 42.3, "CCSD(T)": 42.1, "ωB97M-V in C-PCM": 35.9}, "range_over_the_methods_kJ_per_mol": 13.0, "that_range_as_percent_of_ωB97M-V's_barrier": 36, "by_ωB97M-V_it_runs": "from the separate reactants to the reactants' complex", "its_parts_by_ωB97M-V_kJ_per_mol": {"energy_in_a_vacuum": -53.9, "the_continuum": 25.5, "zero_point_energy": 8.7, "thermal_enthalpy": -2.1, "minus_T_times_entropy": 58.1}, "the_same_rise_by_the_structures'_B3LYP-D4_kJ_per_mol": 34.2}, "rates": [{"celsius": 25, "barrier_by_ωB97M-V_kJ_per_mol": 36.2, "log10_of_the_rate_per_second_with_1_mol_per_L_of_etchant": {"ωB97M-V": 6.4, "PBE0-D3(BJ)": 6.1, "r²SCAN-D4": 7.7, "LC-ωPBE-D3(BJ)": 5.4, "CCSD(T)": 5.4, "ωB97M-V in C-PCM": 6.5}}, {"celsius": 80, "barrier_by_ωB97M-V_kJ_per_mol": 46.9, "log10_of_the_rate_per_second_with_1_mol_per_L_of_etchant": {"ωB97M-V": 5.9, "PBE0-D3(BJ)": 5.6, "r²SCAN-D4": 6.9, "LC-ωPBE-D3(BJ)": 5.0, "CCSD(T)": 5.0, "ωB97M-V in C-PCM": 5.9}}], "another_path": {"mechanism": "associative: the centre takes a new group, and the bond breaks afterwards", "points": ["the reactants' complex", "saddle 1", "intermediate 1", {"point": "saddle 4", "what": "Between the two ends of its descents, H16 moves from F8 to O10 and H19 moves from O10 to N6.", "unstable_mode_per_cm": "820i", "that_mode_mostly_changes": ["N6–H19", "O10–H19"], "free_energy_at_25_C_kJ_per_mol": {"ωB97M-V": 3.3, "PBE0-D3(BJ)": -3.3, "r²SCAN-D4": -13.9, "LC-ωPBE-D3(BJ)": 4.2, "CCSD(T)": 7.4, "ωB97M-V in C-PCM": -0.2}, "energy_without_thermal_terms_by_ωB97M-V_kJ_per_mol": -61.2, "centre": "Si2", "centre's_charge": 1.93, "centre's_neighbours": [{"atoms": "Si2–N6", "group": "NH(Si), which leaves", "length_ang": 1.911, "bond_order": 0.52, "charge": -1.11, "hydrogen_bonds_accepted": 1}, {"atoms": "Si2–F1", "group": "F", "length_ang": 1.642, "bond_order": 0.58, "charge": -0.6, "hydrogen_bonds_accepted": 0, "angle_from_the_leaving_atom": 93}, {"atoms": "Si2–F3", "group": "F", "length_ang": 1.69, "bond_order": 0.53, "charge": -0.64, "hydrogen_bonds_accepted": 0, "angle_from_the_leaving_atom": 175}, {"atoms": "Si2–N4", "group": "NH(Si)", "length_ang": 1.733, "bond_order": 0.78, "charge": -1.2, "hydrogen_bonds_accepted": 0, "angle_from_the_leaving_atom": 82}, {"atoms": "Si2–F7", "group": "F", "length_ang": 1.662, "bond_order": 0.55, "charge": -0.59, "hydrogen_bonds_accepted": 1, "angle_from_the_leaving_atom": 91}], "other_changing_bonds": [{"atoms": "N6–H19", "length_ang": 1.356, "bond_order": 0.37}, {"atoms": "F8–H16", "length_ang": 1.05, "bond_order": 0.5}, {"atoms": "O10–H16", "length_ang": 1.336, "bond_order": 0.32}, {"atoms": "O10–H19", "length_ang": 1.163, "bond_order": 0.48}]}, "intermediate 3", "saddle 3", "the products' complex"], "barrier_at_25_C_kJ_per_mol": {"ωB97M-V": 36.2, "PBE0-D3(BJ)": 38.1, "r²SCAN-D4": 29.3, "LC-ωPBE-D3(BJ)": 42.3, "CCSD(T)": 42.1, "ωB97M-V in C-PCM": 35.9}}, "net_reaction": {"about": "That bond's reaction with the neutral reagent, between separate molecules in the continuum with no explicit water, each at 1 mol/L but for water, which is pure. Against eight measured equilibria, ωB97M-V's net reactions are 28 kJ/mol (109%) too favourable for the four in which HF replaces a borate's OH, and 6 (47%) off on average for the rest. Against the NBS tables (Wagman et al., J. Phys. Chem. Ref. Data 11, Suppl. 2, 1982), ωB97M-V in SMD hydrates a lone HF 14 kJ/mol (43%) too weakly, and a water 4 kJ/mol (16%) too strongly, which by itself makes the side with HF too high.", "smiles": "F + F[Si]1(F)N[SiH2]N1 >> N[SiH2]N[Si](F)(F)F", "free_energy_at_25_C_kJ_per_mol": {"ωB97M-V": -123.0, "PBE0-D3(BJ)": -118.3, "r²SCAN-D4": -130.4, "LC-ωPBE-D3(BJ)": -117.3, "CCSD(T)": -124.0, "ωB97M-V in C-PCM": -122.6}, "energy_without_thermal_terms_by_ωB97M-V_kJ_per_mol": -158.9}, "other_saddles_or_held_points": {"about": "These are the structures' own B3LYP-D4 energies, with no thermal terms, above the reactants' complex. None is on the paths above.", "list": [{"between": ["the products' complex", "an adduct"], "is_a_saddle": true, "energy_kJ_per_mol": -120.8, "changing_bonds_ang": ["Si–N 2.61"]}, {"between": ["the products' complex", "an adduct"], "is_a_saddle": true, "energy_kJ_per_mol": -107.3, "changing_bonds_ang": ["Si–N 2.56"]}, {"between": ["an adduct", "an adduct"], "is_a_saddle": true, "energy_kJ_per_mol": -80.1, "changing_bonds_ang": ["N–H 1.36", "F–H 1.19", "O–H 1.17", "O–H 1.16"]}, {"between": ["intermediate 2", "an adduct"], "is_a_saddle": true, "energy_kJ_per_mol": -76.0, "changing_bonds_ang": ["Si–O 2.66"]}, {"between": ["an adduct", "an adduct"], "is_a_saddle": true, "energy_kJ_per_mol": -75.8, "changing_bonds_ang": ["F–H 1.18", "O–H 1.17"]}, {"between": ["intermediate 3", "an adduct"], "is_a_saddle": true, "energy_kJ_per_mol": -75.4, "changing_bonds_ang": ["Si–O 2.64"]}, {"between": ["an adduct", "an adduct"], "is_a_saddle": true, "energy_kJ_per_mol": -72.7, "changing_bonds_ang": ["N–H 1.25", "O–H 1.55", "O–H 1.27", "O–H 1.03"]}, {"between": ["intermediate 3", "an adduct"], "is_a_saddle": true, "energy_kJ_per_mol": -71.7, "changing_bonds_ang": ["Si–F 2.64"]}, {"between": ["an adduct", "an adduct"], "is_a_saddle": true, "energy_kJ_per_mol": -51.5, "changing_bonds_ang": ["Si–F 2.43"]}, {"between": ["an adduct", "an adduct"], "is_a_saddle": true, "energy_kJ_per_mol": -2.7, "changing_bonds_ang": ["F–H 1.33", "O–H 1.12", "O–H 1.32", "O–H 1.07"]}, {"between": ["the reactants' complex", "an adduct"], "is_a_saddle": true, "energy_kJ_per_mol": 9.5, "changing_bonds_ang": ["Si–O 2.46"]}, {"between": ["an adduct", "a side reaction's product"], "is_a_saddle": true, "energy_kJ_per_mol": 32.3, "changing_bonds_ang": ["Si–O 2.04", "Si–O 4.33", "O–H 4.25"]}]}, "starts_in_the_search": 8519, "doubts": ["Some of these results are doubtful; see the notes after them."], "series": ["SiF₂ in a ring of NH and SiH₂, in which what changes is the ring's size", "SiF₂–NH in the ring SiF₂NH(SiH₂NH) with each etchant"], "structures_ang": {"the separate cluster": ["F 0.616 1.987 1.460", "Si 0.339 1.139 0.123", "F 0.647 2.247 -0.998", "N 1.138 -0.347 -0.027", "Si -0.368 -1.236 -0.133", "N -1.144 0.328 0.023", "H 2.111 -0.633 -0.057", "H -0.621 -2.175 0.982", "H -0.601 -1.925 -1.422", "H -2.117 0.614 0.051"], "the reactants' complex": ["F 1.077 -0.419 2.083", "Si 0.241 0.831 1.521", "F 1.412 1.647 0.769", "N -0.687 1.702 2.639", "Si -2.165 1.397 1.744", "N -1.156 0.506 0.628", "F -1.458 -0.995 -1.817", "F -0.127 0.275 -3.180", "O 2.599 -1.860 -0.749", "O -0.042 -2.753 -0.386", "O 2.229 0.673 -1.926", "H -0.488 2.211 3.493", "H -2.814 2.604 1.184", "H -3.175 0.590 2.465", "H -1.348 -0.007 -0.236", "H -0.768 -0.334 -2.537", "H 1.680 -2.176 -0.605", "H 2.490 -0.975 -1.164", "H -0.309 -2.597 0.532", "H -0.589 -2.123 -0.915", "H 2.033 1.232 -1.157", "H 1.365 0.572 -2.388"], "saddle 1": ["F 0.906 1.835 1.949", "Si 0.367 2.014 0.443", "F -0.907 2.982 0.616", "N 0.344 0.718 -0.655", "Si 1.560 1.426 -1.688", "N 1.566 2.741 -0.551", "F -1.370 0.496 1.549", "F -3.034 -0.211 0.129", "O 0.207 -1.517 2.206", "O 0.421 -2.862 -0.170", "O -1.771 -1.932 -1.642", "H -0.202 -0.132 -0.707", "H 2.824 0.659 -1.791", "H 1.104 1.761 -3.058", "H 2.103 3.598 -0.486", "H -2.265 0.127 0.792", "H -0.373 -0.743 1.992", "H 1.056 -1.127 2.466", "H 0.348 -3.806 0.039", "H 0.374 -2.402 0.707", "H -1.016 -2.287 -1.119", "H -2.242 -1.338 -1.023"], "intermediate 1": ["F -2.260 -1.758 -1.417", "Si -1.164 -1.011 -0.439", "F 0.278 -1.798 -0.530", "N -1.444 0.417 0.540", "Si -1.312 1.579 -0.740", "N -0.705 0.274 -1.710", "F 3.011 0.334 0.176", "F -1.626 -2.053 0.848", "O 1.943 0.402 -1.957", "O 1.064 0.519 2.122", "O 0.251 -2.044 2.972", "H 1.786 0.454 1.462", "H -0.347 2.678 -0.481", "H -2.588 2.188 -1.194", "H -0.987 0.149 -2.682", "H -1.927 0.447 1.434", "H 2.137 1.241 -2.403", "H 0.913 0.363 -1.858", "H 0.248 0.578 1.579", "H -0.440 -2.170 2.295", "H 2.540 0.377 -0.760", "H 0.629 -1.165 2.743"], "saddle 2": ["F -3.093 -1.490 0.541", "Si -1.630 -1.684 -0.192", "F -0.509 -2.161 0.919", "N -1.196 0.166 0.044", "Si -1.018 0.394 -1.688", "N -1.263 -1.301 -1.844", "F 0.777 0.634 3.596", "F -1.996 -3.302 -0.534", "O 1.698 3.035 0.065", "O 0.976 0.601 1.245", "O 2.307 -1.548 0.160", "H 1.285 1.470 0.903", "H 0.319 0.895 -2.092", "H -2.048 1.269 -2.301", "H -1.257 -1.935 -2.637", "H -1.891 0.734 0.533", "H 2.633 3.281 0.150", "H 1.580 2.860 -0.883", "H -0.042 0.391 0.705", "H 1.596 -2.202 0.249", "H 0.868 0.630 2.508", "H 1.905 -0.735 0.552"], "intermediate 2": ["F -0.843 1.420 -2.802", "Si -1.323 1.305 -1.248", "F -2.029 -0.139 -0.964", "N 0.477 0.492 -0.799", "Si 0.754 1.783 0.409", "N -0.801 2.378 -0.009", "F 0.568 -2.014 0.386", "F -2.778 2.056 -1.542", "O -1.058 -1.214 2.285", "O 2.974 -1.279 1.134", "O -0.960 -2.862 -1.576", "H 1.128 0.469 -1.590", "H 1.906 2.636 0.053", "H 0.904 1.244 1.776", "H -1.329 3.175 0.337", "H 0.455 -0.474 -0.405", "H -0.605 -0.469 2.705", "H -0.432 -1.520 1.577", "H 2.830 -0.722 1.913", "H 2.064 -1.576 0.868", "H -1.541 -2.092 -1.674", "H -0.360 -2.596 -0.833"], "intermediate 3": ["F 3.253 -0.211 0.343", "Si 2.100 0.545 -0.525", "F 3.191 1.176 -1.613", "N 1.407 2.052 -0.069", "Si 0.248 1.619 1.120", "N 0.723 -0.081 0.822", "F 1.459 -0.472 -1.629", "F -1.449 -1.512 -0.126", "O -2.731 -0.728 2.022", "O 0.221 -3.172 -1.292", "O -1.924 0.347 -1.923", "H 1.682 2.959 -0.439", "H 0.536 2.038 2.508", "H -1.166 1.872 0.780", "H 1.120 -0.586 1.619", "H -0.042 -0.677 0.435", "H -2.261 -1.027 1.200", "H -2.968 0.194 1.847", "H -0.444 -2.590 -0.841", "H 0.897 -2.544 -1.588", "H -1.758 -0.353 -1.237", "H -2.095 1.151 -1.412"], "saddle 3": ["F -0.750 -3.906 -0.243", "Si -0.029 -2.459 -0.134", "F 1.293 -2.872 0.675", "N 0.066 -1.929 -1.729", "Si 0.846 -0.384 -1.867", "N 1.096 -0.193 -0.159", "F -0.412 1.903 1.094", "F -1.034 -1.740 0.897", "O -0.402 0.268 3.144", "O -2.466 0.843 -0.134", "O 1.050 3.544 -0.302", "H -0.300 -2.503 -2.489", "H 2.114 -0.454 -2.628", "H -0.035 0.654 -2.443", "H 0.579 0.558 0.324", "H 0.894 4.434 0.044", "H 2.053 -0.221 0.193", "H -0.578 -0.581 2.710", "H -2.373 -0.097 0.077", "H -1.694 1.269 0.325", "H 0.478 2.948 0.254", "H -0.399 0.917 2.392"], "the products' complex": ["F 0.336 2.834 -0.053", "Si 0.456 1.315 -0.821", "F -0.612 1.767 -2.053", "N 1.779 0.795 0.556", "Si 1.127 -0.073 2.002", "N 0.407 -1.574 1.667", "F 1.783 1.875 -1.732", "F 0.669 -0.248 -1.485", "O -1.231 -1.826 -2.699", "O -2.683 -1.151 -0.409", "O -0.818 0.674 0.204", "H 2.262 1.651 0.854", "H 2.310 -0.382 2.843", "H 0.282 0.911 2.703", "H 0.939 -2.435 1.767", "H 2.504 0.229 0.102", "H -0.477 -1.275 -2.412", "H -1.871 -1.685 -1.967", "H -2.006 -0.451 -0.193", "H -1.281 1.379 0.676", "H -3.505 -0.666 -0.573", "H -0.372 -1.666 1.022"], "saddle 4": ["F 0.419 1.874 0.302", "Si -0.314 0.948 1.442", "F -0.541 2.298 2.433", "N 0.533 0.053 2.660", "Si 0.694 -1.450 1.837", "N -0.036 -0.662 0.451", "F -1.947 0.905 1.135", "F 3.448 0.867 -1.055", "O -2.929 0.311 -1.448", "O 1.449 -0.333 -1.557", "O -0.631 0.852 -3.018", "H 0.810 0.376 3.583", "H -0.091 -2.587 2.379", "H 2.086 -1.909 1.607", "H -0.868 -1.094 0.043", "H 2.574 0.331 -1.274", "H -3.155 -0.631 -1.476", "H -2.666 0.474 -0.523", "H 0.786 -0.497 -0.615", "H 1.672 -1.212 -1.900", "H 0.123 0.441 -2.540", "H -1.416 0.645 -2.466"]}, "notes_on_the_results": {"doubts": ["The highest point of the climb is the reactants' complex, and no saddle, so the barrier is only a rough one."]}, "run_times": ["search by a learned potential (OrbMol-v2) plus a model of solvation, 3 runs (12 to 22 atoms): 93 to 1,533 s each on 16 vCPUs (AMD EPYC).", "convergence of saddles, with the descents to their ends, by B3LYP-D4 in C-PCM water, in PySCF, 15 runs (22 atoms): 172 to 3,071 s each on 8 vCPUs (AMD EPYC, Intel Xeon).", "relaxation of the lowest candidates by B3LYP-D4 in C-PCM water, in PySCF, 7 runs (22 atoms): 39 to 354 s each on 8 vCPUs (AMD EPYC, Intel Xeon).", "vibrations by B3LYP-D4 in C-PCM water, in PySCF, 9 runs (22 atoms): 384 to 613 s each on 16 vCPUs (AMD EPYC, Intel Xeon).", "def2-TZVPD single points in PySCF, in four functionals in SMD water, and in ωB97M-V also in C-PCM and a vacuum, 19 runs (2 to 22 atoms): 11 to 891 s each on 4 vCPUs (AMD EPYC, Intel Xeon).", "search by a learned potential (OrbMol-v2) plus a model of solvation, 2 runs (2 to 10 atoms): 11 to 167 s each on 4 vCPUs (AMD EPYC).", "relaxation of the lowest candidates by B3LYP-D4 in C-PCM water, in PySCF, 4 runs (2 to 12 atoms): 12 to 225 s each on 4 vCPUs (AMD EPYC, Intel Xeon).", "vibrations by B3LYP-D4 in C-PCM water, in PySCF, 4 runs (2 to 12 atoms): 7 to 232 s each on 4 vCPUs (AMD EPYC, Intel Xeon)."]}